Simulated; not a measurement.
{"material": "amorphous In₆₅Sn₁₅Zn₁₄Si₆ oxide", "family": "amorphous oxide semiconductors", "design": {"base": "In", "second": "Sn", "second_percent": 15, "third": "Zn", "third_percent": 14, "fourth": "Si", "fourth_percent": 6}, "nominal_atomic_percent": {"In": 25.64, "O": 60.55, "Si": 2.37, "Sn": 5.92, "Zn": 5.52}, "method": "One cell of this glass, which learned potentials quenched from the melt and DFT then relaxed. One cell's values scatter about the glass's. Springs kept the hot anions from pairing. So fast a quench leaves more disorder than a real glass has, and the composition may really crystallise or unmix. VASP then calculated the cells in r²SCAN+rVV10 at one k-point, without spin. A cell counts as relaxed if no force is over 0.15 eV/Å. A learned potential proposes how the ions follow a strain or a field, and directions in which it slides are pinned. That can leave one cell's modulus a fifth too high. The moduli are Voigt's averages, an upper bound. Neighbours are counted within 1.32 times the cation's usual distance to its three nearest anions, and their means are over the cations. The mean bond length averages each kind of bond's median. The formation energy is from the elements' crystals and molecules, whose runs had their own cutoff and k-meshes, with no correction. The electrons' responses are plain r²SCAN's. ε∞ is from our DFT code, by perturbation theory on a 3×3×3 mesh, with the cells as VASP had relaxed them. The ions' part of κ is VASP's, with Born charges from a finite field at one k-point. The spectrum is VASP's, of independent electrons on a 3×3×3 mesh, with the empty bands raised by HSE06's shift. Tauc's line is fitted where α is 30,000 to 200,000 per cm, and no gap is given where it ends well below the cells' lowest transitions. The index is at 633 nm, from our DFT code's ε∞, with that spectrum's dispersion.", "check_against_measurements": {"summary": "Against measurements on dense films and bulk glasses of oxides and oxynitrides, this method's mean error, and its root-mean-square error in a change, were: density 1% low and 5% (45 cases); Young's modulus 18% low and 21% (29 cases); index 1% high and 3% (34 cases); dielectric constant κ 3% low and 37% (76 cases); Tauc gap 13% low and 23% (31 cases, and 1 with no value). Over amorphous materials of all sorts, they were 1% high and 2% for 50 bond lengths, and 1% high and 13% for 53 coordination numbers. No formation energy or thermal conductivity was compared. Those cases had ε∞ from VASP's finite field at one k-point, so the index and κ with our DFT code's ε∞ haven't been compared with measurements.", "properties": {"density": {"bar": "met", "least_change_taken_as_resolved": "12%"}, "Young's modulus": {"bar": "missed, with an error in a change of 21% (23% among films), against a bar of 11% and 64% for predicting no change", "least_change_taken_as_resolved": "26%"}, "refractive index": {"bar": "missed, with an error in a change of 4.1% among films, against a bar of 3.5% and 19% for predicting no change", "least_change_taken_as_resolved": "7%"}, "dielectric constant κ": {"bar": "missed, with an error in a change of 37% (45% among films), against a bar of 15% and 90% for predicting no change", "least_change_taken_as_resolved": "57%"}, "mean bond length": {"bar": "missed, with an error in a change of 2.7% among films, against a bar of 2% and 22% for predicting no change", "least_change_taken_as_resolved": "4%"}, "mean coordination number": {"bar": "missed, with an error in a change of 13% (15% among films), against a bar of 10% and 69% for predicting no change", "least_change_taken_as_resolved": "17%"}}}, "atoms_in_the_cell": {"In": 26, "O": 61, "Si": 2, "Sn": 6, "Zn": 6}, "density_g_per_cm3": 6.425, "youngs_modulus_gpa": 113.283, "mean_coordination": 5.45, "mean_bond_length_angstrom": 2.109, "formation_energy_ev_per_atom": -1.82, "static_dielectric_constant": 15.55, "refractive_index": 2.121, "bulk_modulus_gpa": 110.555, "shear_modulus_gpa": 42.612, "electronic_dielectric_constant": 4.249, "hse06_gap_between_levels_at_gamma_ev": 2.195, "failures": [], "structure_from_the_learned_potential": {"cubic_cell_side_angstrom": 11.0, "positions_angstrom": {"In": [[4.338, 3.993, 9.353], [3.46, 9.319, 0.385], [2.993, 9.193, 6.768], [1.091, 3.588, 9.399], [9.92, 4.856, 7.692], [10.425, 8.89, 1.047], [7.081, 7.245, 2.114], [2.988, 0.823, 9.035], [5.548, 10.457, 2.811], [6.1, 8.716, 5.286], [10.733, 9.166, 5.533], [3.018, 2.404, 1.449], [5.801, 0.477, 7.533], [7.211, 6.237, 8.457], [8.6, 4.062, 3.791], [3.948, 5.796, 3.161], [9.571, 6.08, 10.792], [0.063, 6.583, 3.312], [8.284, 1.105, 1.534], [8.644, 2.167, 9.246], [10.741, 0.869, 3.538], [5.597, 2.628, 4.133], [0.461, 1.412, 6.872], [2.269, 6.614, 8.711], [0.569, 0.571, 0.325], [5.693, 1.267, 10.69]], "O": [[10.967, 8.617, 3.16], [1.47, 9.713, 1.1], [1.94, 2.086, 10.66], [9.223, 6.557, 8.832], [6.975, 0.852, 3.602], [6.671, 3.762, 2.752], [0.839, 5.271, 8.074], [10.439, 2.742, 8.18], [3.492, 4.676, 7.538], [7.455, 2.859, 5.137], [4.137, 1.394, 3.076], [10.705, 4.619, 3.483], [3.781, 7.324, 7.385], [6.761, 8.842, 3.348], [2.61, 4.943, 10.169], [1.62, 10.925, 3.75], [10.028, 10.862, 1.756], [10.551, 10.238, 7.377], [9.429, 10.462, 4.585], [7.668, 1.626, 7.383], [4.616, 1.775, 5.894], [4.905, 2.038, 8.851], [2.589, 4.384, 2.226], [6.961, 10.993, 9.43], [8.177, 6.246, 3.77], [1.924, 2.458, 5.027], [2.204, 6.968, 2.752], [8.122, 4.126, 8.605], [3.856, 0.314, 0.019], [6.123, 5.09, 7.133], [6.94, 10.41, 6.162], [4.251, 4.403, 4.762], [10.711, 4.339, 10.815], [4.293, 10.008, 5.094], [10.067, 7.214, 5.333], [7.329, 2.592, 0.082], [7.483, 7.379, 6.214], [3.813, 9.356, 2.464], [2.062, 0.109, 6.475], [10.288, 9.173, 9.932], [8.824, 5.047, 5.923], [9.766, 1.595, 10.88], [6.373, 7.925, 9.22], [8.013, 5.542, 1.045], [9.341, 2.456, 2.659], [4.173, 10.32, 8.175], [6.693, 10.893, 1.032], [5.848, 5.269, 10.048], [1.707, 8.504, 5.184], [2.108, 2.375, 7.937], [8.367, 8.272, 0.673], [4.733, 3.131, 0.438], [0.947, 2.075, 2.135], [1.123, 10.881, 9.365], [1.355, 8.498, 8.198], [5.54, 8.587, 0.612], [0.057, 6.816, 1.054], [3.082, 7.423, 10.596], [10.052, 1.838, 5.363], [4.823, 7.063, 4.727], [5.366, 6.003, 1.648]], "Si": [[8.572, 6.573, 5.34], [0.271, 9.612, 8.74]], "Sn": [[7.051, 9.307, 10.501], [4.535, 5.821, 6.255], [3.125, 0.725, 4.856], [6.413, 4.316, 0.849], [8.171, 0.847, 5.397], [2.002, 9.018, 3.201]], "Zn": [[10.474, 3.176, 1.239], [1.335, 3.572, 3.579], [3.148, 3.141, 6.421], [7.277, 3.558, 6.911], [1.97, 5.979, 0.808], [5.022, 6.971, 10.609]]}}, "structure_relaxed_by_dft": {"cubic_cell_side_angstrom": 10.98, "positions_angstrom": {"In": [[4.318, 3.984, 9.338], [3.446, 9.311, 0.381], [2.987, 9.175, 6.765], [1.08, 3.588, 9.37], [9.901, 4.859, 7.665], [10.403, 8.873, 1.062], [7.074, 7.227, 2.111], [2.977, 0.827, 9.018], [5.545, 10.434, 2.798], [6.087, 8.689, 5.282], [10.724, 9.143, 5.543], [3.016, 2.39, 1.44], [5.788, 0.47, 7.519], [7.2, 6.225, 8.439], [8.589, 4.044, 3.8], [3.942, 5.781, 3.152], [9.551, 6.089, 10.751], [0.052, 6.559, 3.301], [8.275, 1.114, 1.515], [8.634, 2.179, 9.225], [10.714, 0.862, 3.528], [5.585, 2.621, 4.121], [0.452, 1.42, 6.85], [2.264, 6.607, 8.697], [0.562, 0.578, 0.329], [5.686, 1.264, 10.668]], "O": [[10.939, 8.595, 3.17], [1.462, 9.698, 1.107], [1.938, 2.095, 10.627], [9.219, 6.573, 8.79], [6.961, 0.849, 3.595], [6.654, 3.774, 2.755], [0.841, 5.276, 8.036], [10.415, 2.748, 8.148], [3.479, 4.678, 7.528], [7.43, 2.846, 5.132], [4.122, 1.385, 3.073], [10.691, 4.592, 3.453], [3.779, 7.312, 7.371], [6.753, 8.819, 3.347], [2.596, 4.934, 10.154], [1.605, 10.892, 3.764], [9.993, 10.835, 1.758], [10.513, 10.231, 7.373], [9.415, 10.433, 4.598], [7.664, 1.61, 7.377], [4.61, 1.761, 5.888], [4.895, 2.031, 8.828], [2.59, 4.368, 2.215], [6.955, 10.971, 9.403], [8.214, 6.253, 3.744], [1.909, 2.441, 5.032], [2.195, 6.945, 2.758], [8.108, 4.136, 8.592], [3.841, 0.332, 0.04], [6.117, 5.087, 7.101], [6.922, 10.378, 6.152], [4.232, 4.382, 4.756], [10.677, 4.339, 10.775], [4.274, 9.976, 5.092], [10.078, 7.184, 5.361], [7.319, 2.596, 0.072], [7.476, 7.361, 6.203], [3.809, 9.331, 2.46], [2.052, 0.102, 6.483], [10.244, 9.171, 9.928], [8.809, 5.029, 5.892], [9.753, 1.592, 10.844], [6.373, 7.918, 9.189], [8.003, 5.528, 1.028], [9.324, 2.46, 2.648], [4.161, 10.289, 8.182], [6.687, 10.874, 1.024], [5.835, 5.257, 10.016], [1.714, 8.467, 5.189], [2.103, 2.377, 7.919], [8.353, 8.251, 0.67], [4.73, 3.126, 0.44], [0.951, 2.057, 2.124], [1.125, 10.849, 9.36], [1.327, 8.473, 8.181], [5.524, 8.586, 0.598], [0.055, 6.8, 1.053], [3.068, 7.418, 10.574], [10.027, 1.847, 5.341], [4.825, 7.039, 4.709], [5.351, 5.997, 1.634]], "Si": [[8.574, 6.565, 5.329], [0.252, 9.596, 8.73]], "Sn": [[7.05, 9.286, 10.471], [4.525, 5.806, 6.241], [3.119, 0.716, 4.853], [6.403, 4.311, 0.843], [8.153, 0.843, 5.392], [2.003, 8.99, 3.206]], "Zn": [[10.474, 3.21, 1.254], [1.352, 3.558, 3.577], [3.155, 3.139, 6.41], [7.248, 3.541, 6.906], [1.967, 5.965, 0.809], [5.006, 6.951, 10.6]]}}, "run_times": ["r²SCAN response to a field in our DFT code, 4 runs (101 to 102 atoms): 28 to 46 s each on one H100."]}